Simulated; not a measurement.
{"formula": "SrRu2Ge2", "space_group": "I4/mmm", "property": "phonon-limited electrical resistivity", "method": {"name": "Harmonic phonons and their coupling to the electrons by linear response in r²SCAN, without spin–orbit coupling, and then the Boltzmann equation, whose result our own script scales to the converged plasma energy", "program": "dft", "known_error": "In our tests it gave 0.35 to 1.6 times the measured resistivities of 37 compounds, and typically 0.85 times."}, "notes": ["The mesh of phonons stands for a supercell 12 Å wide. The electrons' smearing of 0.4 eV, with which the phonons were calculated, can hide a weak charge-density wave. For the sums over the Fermi surface, the phonons and their coupling were interpolated onto a much denser mesh.", "The resistivity that is given without an axis is the inverse of the conductivity's mean over directions, the mean free path is a mean too, and the plasma energy a root mean square.", "In our tests on 20 superconductors, λ in r²SCAN was typically 1.5 times the value inferred from experiment."], "caution": "Some of these results are doubtful; see the notes after them.", "values": {"resistivity_300K_microohm_cm": 28, "resistivity_by_axis_300K_microohm_cm": {"a": 26, "c": 33}, "resistivity_rise_300K_percent_per_K": 0.36, "resistivity_77K_microohm_cm": 4.4, "resistivity_of_8nm_wire_along_best_of_three_axes_300K_microohm_cm": 48, "current_weighted_mean_free_path_300K_nm": 11, "drude_lifetime_300K_fs": 22, "electronic_thermal_conductivity_by_wiedemann_franz_300K_W_per_m_K": 26, "plasma_energy_eV": 2.8, "plasma_energy_by_axis_eV": {"a": 2.9, "c": 2.7}, "root_mean_square_fermi_speed_1e6_m_per_s": 0.4, "states_of_both_spins_at_fermi_level_per_eV_per_atom": 0.37, "electron_phonon_coupling_lambda": 0.21, "transport_electron_phonon_coupling": 0.2, "phonon_energy_below_which_half_of_the_transport_coupling_lies_meV": 15, "phonon_energy_below_which_half_of_the_resistivity_at_77K_lies_meV": 12}, "structure": {"cell": {"a": 4.321, "c": 10.323}, "sites": [["Sr", "2a", 0, 0, 0], ["Ru", "4d", 0, 0.5, 0.25], ["Ge", "4e", 0, 0, 0.3575]], "relaxed_in": "r²SCAN", "starting_structure": "a calculated one from the Materials Project"}, "ground_state": {"method": "r²SCAN", "program": "dft", "energy_above_hull_meV_per_atom": 0, "magnetic_order": "none"}, "notes_on_the_results": {"notes": ["In μΩ cm, the resistivity is 1207 times the transport coupling, λ_tr, over the square of the plasma energy in eV, times 0.95 for how fully 300 K excites the phonons, and times 0.96 for the rest: the current favours the states that scatter least, and the bands change within kT of the Fermi level. The rise with temperature and the value at 77 K are by Ziman's formula, which at 77 K lay 10 to 80% above the full Boltzmann equation in our tests.", "The wire is a square one along a, the best of three directions at right angles, whose walls scatter every electron diffusely. Wires in other directions may differ: in our two tests on cubic metals, they gave up to 7% more in NiAl, and about twice as much in ReO₃.", "The mean free path isn't scaled to the converged plasma energy, and its convergence with the mesh for the Fermi surface wasn't checked. With an eighth of the points on the mesh for the Fermi surface, the resistivity comes out within 1%, and the wire's differs by under 1%. The full mesh's density of states is within 3% of the converged one. The phonons' own mesh wasn't refined. At q = (0.5, 0, 0.5) in the reciprocal axes of the cell that is given, where a distortion would double the primitive cell, the phonons are merely interpolated, so an instability there could be missed."]}, "run_times": {"this_property": ["r²SCAN single point, 2 runs (5 atoms): 5 s (128 k-points) and 9 s (972 k-points) on 4 vCPUs (AMD EPYC).", "r²SCAN relaxation (5 atoms, 400 k-points, 2 steps): 8 s on 4 vCPUs (AMD EPYC).", "r²SCAN DFPT electron–phonon coupling with its ground state, Boltzmann resistivity and Eliashberg equations (5 atoms, 432 k-points, 16-point q-mesh, 8,192-point fine k- and q-mesh): 29 min on 16 vCPUs (AMD EPYC).", "Together these used 7.8 vCPU-hours."]}}